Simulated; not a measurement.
{"formula": "La4C2Se", "space_group": "R-3m", "property": "relaxed structure and formation energy", "method": {"name": "r²SCAN+rVV10", "program": "dft", "known_error": "On layered crystals in our tests, it missed measured formation enthalpies by 0.08 eV per atom and volumes by 1.9% on average. Its competing phases and elements may have used any of our builds. Put on one zero, their energies agreed within 0.13 meV per atom in nine of ten, but about one magnetic run in fifty ended in another state."}, "notes": ["The hull is built from a list of measured and predicted phases of these elements, in the same method. Most of those were relaxed by a learned potential and then loosely by DFT, which in a few left the potential's cell as it was.", "The states at the Fermi level are averaged over about 0.1 eV.", "A label such as La1 counts that element's sites, in the structure's order.", "Our list of phases has no other structure of this formula, so none was compared."], "caution": "Some of these results are doubtful; see the notes after them.", "values": {"formation_energy_eV_per_atom": -0.793, "energy_above_hull_meV_per_atom": 42, "cohesive_energy_eV_per_atom": 5.8, "band_gap_eV": 0.0, "states_at_fermi_level_per_eV_per_atom": 0.52, "unenhanced_sommerfeld_coefficient_mJ_per_K2_per_mol_of_atoms": 1.22, "density_g_per_cm3": 5.9, "volume_Å3_per_atom": 26.48, "magnetic_order": "none", "dimensions_of_bonding": 2, "is_polar": false, "nearest_neighbours_Å": {"La–C": 2.6, "La–Se": 3.04}, "neighbours": {"La1": "3 C at 2.60 Å and 9 La (3 at 3.67 and 6 at 3.90 Å)", "La2": "3 C at 2.77 Å, 3 Se at 3.04 Å and 9 La (3 at 3.67 and 6 at 3.90 Å) [LaC₃Se₃ octahedron, angles 80 to 95°]", "C": "6 La (3 at 2.60 and 3 at 2.77 Å)", "Se": "6 La at 3.04 Å"}, "lowest_mixture_of_other_formulas": [{"formula": "La2C", "space_group": "R-3m", "share_of_atoms": 0.551, "formation_energy_eV_per_atom": -0.22, "structure_is_by_analogy": true}, {"formula": "La6CSe5", "space_group": "C2/m", "share_of_atoms": 0.245, "formation_energy_eV_per_atom": -1.952, "structure_is_by_analogy": true}, {"formula": "La2C2Se", "space_group": "C2/c", "share_of_atoms": 0.204, "formation_energy_eV_per_atom": -1.157, "structure_is_from": "Alexandria"}], "energy_above_that_mixture_meV_per_atom": 42}, "structure": {"cell": {"a": 3.904, "c": 42.129}, "sites": [["La", "6c", 0, 0, 0.1173], ["La", "6c", 0, 0, 0.2848], ["C", "6c", 0, 0, 0.4199], ["Se", "3a", 0, 0, 0]], "relaxed_in": "r²SCAN+rVV10", "before_relaxation": {"source": "a calculated one from the Alexandria database", "space_group": "R-3m", "cell": {"a": 3.921, "c": 42.157}, "sites": [["La", "6c", 0, 0, 0.1168], ["La", "6c", 0, 0, 0.285], ["C", "6c", 0, 0, 0.4203], ["Se", "3a", 0, 0, 0]]}}, "notes_on_the_results": {"notes": ["DFT reaches this structure both by itself and after a learned potential has taken the relaxation's first steps. No distortion of lower symmetry was looked for, except any that an order of spins or orbitals brings, so the crystal may be unstable against one.", "In a separate calculation of its elastic constants at 0 K, a strain lowered the structure's energy, so it came out mechanically unstable. These values are for it undistorted.", "Through its 3 C, La1 shares edges with 3 La, and corners with 9 La (La–C–La 97 to 174°). Through its 3 C and 3 Se, La2 shares edges with 12 La, and corners with 6 La (La–C/Se–La 174 to 180°).", "The strongest bonds, judged by their lengths, form layers, and the shortest contact between those is La–La at 4.73 Å.", "The formation energy is relative to double hcp La, graphite and trigonal Se.", "No lower state came from starting with parallel or opposed spins. The first, coarse run had moments, which died in the relaxation."]}, "run_times": {"relaxation_and_ground_state": ["The learned potential PET-MAD, first guess at the structure, which DFT may not use (7 atoms): 12 s on 4 vCPUs (Intel Xeon).", "r²SCAN+rVV10 single point, 9 runs (7 atoms): from 8 s (196 k-points, light settings) to 18 s (196 k-points, spin-polarised, light settings) on 4 vCPUs (AMD EPYC), summing to 2.0 min.", "r²SCAN+rVV10 single point, 2 runs (14 atoms, 98 k-points, spin-polarised, light settings): 17 to 22 s each on 16 vCPUs (AMD EPYC).", "r²SCAN+rVV10 relaxation, 5 runs (7 atoms): from 10 s (100 k-points, spin-polarised, 4 steps) to 24 s (256 k-points, spin-polarised, 7 steps) on 16 vCPUs (AMD EPYC), summing to 85 s.", "r²SCAN+rVV10 relaxation (7 atoms, 100 k-points, 3 steps): 11 s on 4 vCPUs (AMD EPYC).", "r²SCAN+rVV10 single point with band energies (7 atoms, 256 k-points, bands at 140 k-points): 8 s on 16 vCPUs (AMD EPYC).", "Together these used 45 vCPU-minutes."]}}